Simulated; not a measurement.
{"material": "amorphous SiO₂/largely crystalline HfO₂ with an oxide layer of Te", "family": "dipole layers between amorphous silica and largely crystalline hafnia", "design": {"dopant": "Te", "codopant": null, "share": 50}, "added_cations_1e14_per_cm2": {"Te": 7.26}, "method": "Learned potentials made this structure. NEP89 quenched the two films, and PET-MAD relaxed them, and then, with every mass set to 25 u, melted the middle of the stack at 5000 K, held it at 3200 K for 4.5 ps, cooled it to 1400 K in 9 ps and then to 100 K, and relaxed it. r²SCAN at 500 eV (PAW, Γ point, dipole correction) then relaxed it for up to 12 steps, towards 0.12 eV/Å. Atoms tagged 0 stayed where the potentials put them, and those tagged 2 moved as one body. The undoped stacks' and crystalline oxides' values were calculated beforehand in the DFT code, with the same PAW files. A threshold shift is the vacuum step of a blank, which is the same stack with a layer of HfO₂, less this stack's.", "check_against_measurements": "This method missed its check: for six elements, differences between mean shifts were 0.32 V off, where 0.25 was allowed and predicting no change gives 0.44. That supports a large change's direction, and not its size. The other quantities are unchecked. No measured shift was compared for Te.", "limits": "There is no silicon channel, gate metal or fixed charge, and the layer was put at the interface by hand. The potentials have no explicit long-range electrostatics. PET-MAD's energies favour large dipoles more than r²SCAN's do, so it probably exaggerates differences between layers. The slab's free faces can set its gap. The melt's height is fixed by an assumed volume for each oxide, which the added thickness mostly repeats.", "note": "This is one small glass. Its step scatters from glass to glass by 0.6 to 1.2 V, depending on the layer, so only the mean of many is a prediction. A state's shares are as the DFT code divides it among the atoms, and another division would give other shares.", "zero_of_the_shifts": "The blank only adds HfO₂ to HfO₂, which should shift nothing, yet its vacuum step lies 0.26 ± 0.05 V from that of the stack with no layer, for an unknown cause. So the zero of these shifts is unsure by about that much, and those from the blank were mostly more negative than the measured ones.", "threshold_shift_of_all_cells_V": {"mean": -0.907, "standard_error": 0.072, "cells": 128, "mean_from_the_stack_with_no_layer": -0.642}, "r2SCAN": {"vacuum_step_hafnia_less_silica_eV": -1.059, "slab_gap_eV": 2.934, "highest_filled_state_shares": {"O": 0.77, "Si": 0.0, "Hf": 0.03, "Te": 0.2}, "lowest_empty_state_shares": {"O": 0.47, "Si": 0.01, "Hf": 0.03, "Te": 0.49}, "threshold_shift_V": -0.77, "largest_force_left_eV_per_angstrom": 0.1, "dopants": {"Te": {"effective_coordination_number": 3.54, "oxygen_bond_angstrom": 1.95, "share_of_its_oxygens_on_Si": 0.35, "share_of_its_oxygens_on_Hf": 0.5}}, "Si_O_Si_bridges": 43, "oxygens_on_one_Si": 10, "O_O_bonds": 0}, "structure_from_the_learned_potentials": {"cell_angstrom": [10.5, 10.5, 30.0], "elements": "O O Si O O Si O O O O Si Si O Si O O Si Si Si O Si O O O Si Si O O O O Si Si O O O O Si O O O O O Si O Si Si O Si O O O O Si O O O O O O O O Si O Si Si Si O O Si O O O O O Hf O O O O O O Hf Hf Hf Hf O Hf Hf O O O O O O O Hf O Hf O O O O O O Hf O Hf Hf O O Hf O Hf O O O O O Hf Hf Hf O O Hf O O O Hf O O O Hf Hf O O Hf O O O O Hf Hf O O O Te O O O O O Te Te Te O Te O O O O O O Te O O Te O Te", "tags": "100111001101111001110010100101000110100000010100001100010110011111110101211221212111122111112222212112211222112221221111111122221112212212112222111111111111111111111111", "positions_angstrom": [[9.753, 6.98, 11.501], [4.109, 6.675, 7.391], [1.584, 4.051, 7.915], [10.062, 9.092, 12.898], [7.634, 5.565, 10.895], [1.303, 4.204, 11.032], [2.352, 7.379, 5.638], [8.678, 5.124, 7.532], [3.781, 1.868, 10.078], [8.152, 3.609, 9.431], [1.629, 8.667, 6.359], [9.094, 5.522, 11.655], [1.649, 7.602, 12.67], [1.728, 9.357, 9.348], [8.019, 0.107, 12.417], [1.655, 8.47, 7.985], [7.398, 9.168, 8.448], [3.166, 10.315, 14.124], [8.657, 9.59, 13.53], [4.831, 9.93, 16.959], [3.836, 0.393, 6.216], [2.869, 3.189, 7.447], [3.948, 0.949, 14.984], [0.127, 3.354, 7.75], [2.817, 6.475, 12.748], [7.943, 5.652, 6.168], [7.91, 9.407, 5.348], [0.75, 8.807, 10.487], [6.96, 10.434, 7.527], [3.29, 9.608, 9.856], [5.672, 6.67, 7.811], [6.789, 10.482, 5.907], [5.194, 10.15, 5.666], [1.573, 0.485, 8.997], [6.002, 8.928, 11.662], [5.534, 3.272, 6.573], [0.328, 8.109, 11.884], [0.074, 8.82, 5.871], [6.182, 8.06, 8.507], [6.534, 6.389, 6.48], [7.602, 4.289, 5.295], [2.514, 9.981, 5.964], [3.943, 3.288, 6.217], [5.948, 1.048, 11.224], [9.007, 8.393, 6.073], [6.905, 10.254, 11.292], [3.984, 0.674, 7.822], [2.973, 6.073, 6.385], [8.116, 2.613, 7.198], [3.692, 1.853, 5.463], [1.55, 2.743, 11.674], [1.8, 4.301, 9.506], [9.042, 3.619, 8.046], [3.614, 4.779, 5.563], [7.008, 1.477, 5.262], [3.19, 6.194, 14.339], [8.846, 6.849, 5.521], [2.191, 5.207, 11.962], [10.21, 4.512, 11.022], [8.65, 8.45, 7.672], [5.913, 5.393, 8.779], [3.216, 0.644, 9.219], [9.582, 2.895, 14.573], [2.534, 2.308, 12.895], [4.932, 2.314, 11.125], [6.859, 4.556, 9.863], [8.843, 5.116, 13.19], [5.8, 3.596, 10.65], [7.038, 2.917, 6.032], [7.646, 9.803, 9.917], [1.665, 5.462, 7.137], [4.106, 2.685, 12.488], [0.494, 6.003, 24.731], [6.622, 1.061, 18.937], [2.549, 4.224, 20.622], [8.134, 7.744, 22.722], [5.413, 0.749, 22.918], [1.496, 2.431, 20.793], [8.178, 2.493, 24.677], [4.045, 9.496, 21.007], [0.488, 2.503, 24.736], [2.577, 7.73, 20.627], [0.052, 6.036, 19.492], [5.15, 5.928, 19.272], [7.831, 4.278, 20.607], [0.486, 9.506, 24.738], [6.886, 4.244, 24.304], [7.882, 7.727, 20.584], [6.769, 9.509, 20.71], [4.748, 5.917, 17.04], [6.708, 6.0, 20.756], [1.942, 9.625, 15.014], [8.134, 4.242, 22.719], [8.178, 9.49, 24.683], [5.413, 4.249, 22.914], [1.636, 7.754, 24.309], [0.163, 0.751, 22.92], [2.611, 0.728, 20.612], [2.884, 7.76, 22.722], [4.013, 2.488, 21.107], [9.278, 0.69, 19.064], [8.134, 0.741, 22.724], [5.413, 7.752, 22.916], [9.271, 2.566, 20.901], [5.281, 2.583, 19.488], [0.161, 7.754, 22.922], [4.298, 2.5, 23.204], [6.884, 7.745, 24.307], [3.904, 1.035, 19.042], [3.916, 4.2, 19.144], [1.634, 0.754, 24.312], [8.183, 5.988, 24.677], [9.549, 2.498, 23.206], [6.728, 2.554, 20.932], [5.737, 2.497, 24.731], [2.929, 9.505, 24.682], [9.184, 10.309, 14.914], [1.049, 4.273, 19.177], [0.131, 2.354, 19.219], [0.036, 9.44, 19.326], [0.624, 3.652, 15.71], [1.278, 0.651, 19.036], [0.428, 2.43, 17.17], [7.925, 0.812, 20.547], [2.884, 4.252, 22.718], [2.934, 6.004, 24.673], [2.932, 2.507, 24.68], [9.551, 5.998, 23.205], [9.269, 9.494, 21.033], [2.218, 4.727, 16.454], [4.01, 5.991, 21.008], [9.547, 9.501, 23.209], [6.883, 0.744, 24.309], [9.025, 4.569, 18.922], [5.74, 5.998, 24.728], [4.301, 6.001, 23.2], [9.268, 5.972, 21.087], [0.163, 4.249, 22.92], [1.472, 6.002, 20.964], [1.493, 9.472, 20.846], [1.639, 4.252, 24.307], [4.297, 9.501, 23.207], [5.736, 9.497, 24.735], [2.884, 0.758, 22.725], [6.444, 7.681, 18.966], [0.396, 0.118, 15.788], [9.222, 7.694, 19.112], [7.491, 8.553, 13.911], [2.0, 2.972, 14.277], [6.931, 1.878, 14.888], [6.424, 4.253, 18.989], [5.586, 7.921, 13.201], [8.055, 4.805, 17.089], [3.701, 0.887, 16.951], [1.214, 7.674, 19.075], [7.003, 1.324, 16.702], [7.243, 4.547, 15.23], [4.198, 6.992, 12.069], [5.206, 2.222, 17.096], [9.809, 5.045, 16.421], [2.479, 0.657, 12.916], [4.229, 9.18, 13.694], [5.289, 9.256, 19.312], [3.96, 7.74, 19.119], [0.082, 9.444, 17.149], [7.929, 3.412, 13.852], [8.067, 2.837, 17.261], [3.908, 4.93, 15.699]]}, "structure_after_r2SCAN": {"cell_angstrom": [10.5, 10.5, 30.0], "elements": "O O Si O O Si O O O O Si Si O Si O O Si Si Si O Si O O O Si Si O O O O Si Si O O O O Si O O O O O Si O Si Si O Si O O O O Si O O O O O O O O Si O Si Si Si O O Si O O O O O Hf O O O O O O Hf Hf Hf Hf O Hf Hf O O O O O O O Hf O Hf O O O O O O Hf O Hf Hf O O Hf O Hf O O O O O Hf Hf Hf O O Hf O O O Hf O O O Hf Hf O O Hf O O O O Hf Hf O O O Te O O O O O Te Te Te O Te O O O O O O Te O O Te O Te", "tags": "100111001101111001110010100101000110100000010100001100010110011111110101211221212111122111112222212112211222112221221111111122221112212212112222111111111111111111111111", "positions_angstrom": [[9.746, 6.974, 11.531], [4.109, 6.675, 7.391], [1.584, 4.051, 7.915], [10.092, 9.113, 12.858], [7.643, 5.571, 10.884], [1.309, 4.194, 11.01], [2.352, 7.379, 5.638], [8.678, 5.124, 7.532], [3.798, 1.865, 10.054], [8.144, 3.61, 9.425], [1.629, 8.667, 6.359], [9.103, 5.507, 11.644], [1.668, 7.583, 12.634], [1.735, 9.356, 9.346], [8.009, 0.084, 12.415], [1.655, 8.47, 7.985], [7.398, 9.168, 8.448], [3.169, 10.277, 14.024], [8.65, 9.523, 13.484], [4.856, 9.907, 16.789], [3.836, 0.393, 6.216], [2.869, 3.189, 7.447], [3.96, 0.926, 14.854], [0.127, 3.354, 7.75], [2.85, 6.471, 12.668], [7.943, 5.652, 6.168], [7.91, 9.407, 5.348], [0.754, 8.777, 10.462], [6.96, 10.434, 7.527], [3.297, 9.601, 9.846], [5.672, 6.67, 7.811], [6.789, 10.482, 5.907], [5.194, 10.15, 5.666], [1.577, 0.482, 9.004], [5.987, 8.941, 11.587], [5.534, 3.272, 6.573], [0.34, 8.098, 11.869], [0.074, 8.82, 5.871], [6.182, 8.06, 8.507], [6.534, 6.389, 6.48], [7.602, 4.289, 5.295], [2.514, 9.981, 5.964], [3.943, 3.288, 6.217], [5.976, 1.06, 11.185], [9.007, 8.393, 6.073], [6.916, 10.255, 11.269], [3.984, 0.674, 7.822], [2.973, 6.073, 6.385], [8.116, 2.613, 7.198], [3.692, 1.853, 5.463], [1.546, 2.721, 11.623], [1.825, 4.312, 9.494], [9.042, 3.619, 8.046], [3.614, 4.779, 5.563], [7.008, 1.477, 5.262], [3.331, 6.222, 14.236], [8.846, 6.849, 5.521], [2.196, 5.175, 11.958], [10.224, 4.526, 10.974], [8.65, 8.45, 7.672], [5.913, 5.393, 8.779], [3.218, 0.636, 9.219], [9.602, 2.811, 14.479], [2.539, 2.266, 12.831], [4.948, 2.312, 11.101], [6.859, 4.563, 9.862], [8.866, 5.036, 13.159], [5.8, 3.609, 10.649], [7.038, 2.917, 6.032], [7.682, 9.808, 9.903], [1.665, 5.462, 7.137], [4.108, 2.673, 12.455], [0.526, 5.957, 24.606], [6.681, 1.055, 18.807], [2.572, 4.174, 20.501], [8.166, 7.698, 22.598], [5.446, 0.703, 22.793], [1.524, 2.377, 20.674], [8.211, 2.446, 24.552], [4.093, 9.446, 20.865], [0.521, 2.457, 24.612], [2.607, 7.678, 20.504], [0.09, 5.992, 19.365], [5.178, 5.87, 19.156], [7.859, 4.229, 20.49], [0.519, 9.46, 24.613], [6.918, 4.198, 24.179], [7.92, 7.672, 20.462], [6.792, 9.464, 20.565], [4.732, 5.894, 16.931], [6.733, 5.945, 20.646], [1.954, 9.594, 14.927], [8.166, 4.195, 22.594], [8.21, 9.443, 24.558], [5.445, 4.203, 22.789], [1.668, 7.708, 24.184], [0.196, 0.705, 22.796], [2.65, 0.683, 20.487], [2.916, 7.714, 22.597], [4.04, 2.448, 20.985], [9.318, 0.64, 18.94], [8.166, 0.694, 22.6], [5.445, 7.706, 22.791], [9.299, 2.527, 20.762], [5.312, 2.539, 19.376], [0.194, 7.707, 22.797], [4.33, 2.453, 23.078], [6.917, 7.698, 24.182], [3.948, 0.99, 18.926], [3.935, 4.147, 19.012], [1.666, 0.708, 24.187], [8.215, 5.942, 24.552], [9.582, 2.452, 23.081], [6.749, 2.507, 20.83], [5.769, 2.451, 24.606], [2.962, 9.459, 24.557], [9.15, 10.17, 14.913], [1.073, 4.222, 19.06], [0.175, 2.294, 19.1], [0.08, 9.389, 19.207], [0.624, 3.625, 15.606], [1.324, 0.598, 18.914], [0.492, 2.397, 17.057], [7.966, 0.769, 20.423], [2.917, 4.206, 22.593], [2.967, 5.958, 24.548], [2.964, 2.461, 24.555], [9.584, 5.952, 23.08], [9.296, 9.446, 20.905], [2.167, 4.83, 16.275], [4.037, 5.933, 20.882], [9.58, 9.454, 23.084], [6.915, 0.698, 24.184], [9.036, 4.555, 18.786], [5.773, 5.951, 24.603], [4.334, 5.954, 23.075], [9.298, 5.924, 20.959], [0.196, 4.202, 22.795], [1.499, 5.957, 20.84], [1.528, 9.422, 20.727], [1.671, 4.205, 24.182], [4.329, 9.455, 23.082], [5.768, 9.451, 24.61], [2.916, 0.712, 22.6], [6.472, 7.618, 18.861], [0.394, 0.06, 15.669], [9.252, 7.649, 18.989], [7.51, 8.435, 13.778], [2.004, 2.917, 14.214], [6.99, 1.799, 14.808], [6.452, 4.202, 18.874], [5.562, 7.886, 13.077], [8.055, 4.763, 16.979], [3.759, 0.868, 16.815], [1.256, 7.624, 18.95], [7.059, 1.273, 16.628], [7.239, 4.445, 15.134], [4.19, 6.988, 11.913], [5.263, 2.178, 16.968], [9.792, 5.007, 16.29], [2.487, 0.617, 12.81], [4.235, 9.138, 13.619], [5.331, 9.19, 19.184], [4.003, 7.688, 19.008], [0.145, 9.405, 17.046], [7.95, 3.324, 13.768], [8.103, 2.803, 17.161], [3.896, 4.918, 15.602]]}, "run_times": ["melt and quench of 2 cells with the learned potential PET-MAD, 64 runs (168 atoms): 2,813 to 6,024 s each on 4 vCPUs (AMD EPYC, Intel Xeon).", "r²SCAN relaxation, 128 runs (168 atoms): 122 to 810 s each on 16 vCPUs (AMD EPYC, Intel Xeon).", "HSE06 single point, 4 runs (168 atoms): 427 to 714 s each on 16 vCPUs (AMD EPYC, Intel Xeon)."]}